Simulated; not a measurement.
{"material": "amorphous Zr₀.₈La₀.₂O₁.₉ on GaN", "family": "amorphous insulators on GaN and silicon carbide", "design": {"channel": "GaN", "host": "Zr", "guest": "La", "share": 0.2, "nitrogen": 0}, "what": "one cell of amorphous Zr₀.₈La₀.₂O₁.₉", "formula": "La6Zr24O57", "method": "Quenched from the melt with the learned potential PET-MAD, which also gave the vibrations, and relaxed with its cell in r²SCAN (our DFT code). The gap with vibrations is from one snapshot, so its difference from the gap at rest is noisy. A gap is at Γ. It passes over one filled level for every 20 anions, and up to as many empty ones that are spread over fewer than ten atoms. The optical permittivity is from r²SCAN in VASP.", "check_against_measurements": {"summary": "Barriers for holes were compared with 18 photoemission values from three groups, mostly of simple oxides on GaN. A change of insulator within one group's values was 0.63 eV off, against 1.03 eV for predicting no change, but among the metal oxides alone it was hardly better than predicting no change. Barriers for electrons failed the same check (1.6 eV off, no better than no change), and oxynitrides, the interface's own dipole and the other properties are unchecked.", "properties": {"barrier for holes": {"bar": "missed, with an error in a change of 0.63 eV, where 0.5 was allowed and predicting no change gives 1.03", "least_change_taken_as_resolved": "0.65 eV"}}, "failed": {"barrier for electrons": "an error in a change of 1.63 eV, against a bar of 0.50 and 1.60 for predicting no change"}}, "known_limit": "Against 12 measured cases on GaN and SiC, ten of this method's conduction edges were within about 0.8 eV, as often high as low. MgO's was about 3 eV too low, and that of an oxide of Al and Ti 1.5 eV too high. So a change in the barrier for electrons between insulators was no better than predicting none.", "caveats": ["By our own rule, a cell is partly crystallised if its cations' strongest Bragg peak is over half a perfect crystal's. Glassy ones have 0.15 to 0.4 of it, and some lie between.", "The hybrid's gaps of these glasses can miss those of real films by about 2 eV either way. Silica's is 9.9 eV against a measured 8.9 (Afanas'ev and Stesmans, 2000), and MgO's barriers on GaN are 2.3 eV for holes and 0.1 for electrons, against a measured 1.2 and 2.8 (Supardan and colleagues, 2019)."], "quench_ps": 13.8, "partly_crystallised": false, "density_g_cm3": 5.367, "optical_permittivity_zz": 4.352, "gap_ev": {"r2scan": 4.301, "hse06": 5.369, "dielectric_dependent_pbe0": 5.945, "dielectric_dependent_pbe0_with_vibrations": 5.61}, "cations": {"La": {"anions_around": 7.5, "median_bond_angstrom": 2.55}, "Zr": {"anions_around": 6.083, "median_bond_angstrom": 2.107}}, "largest_force_left_ev_angstrom": 0.017, "structure_from_learned_potential": {"lattice_angstrom": [[10.665, 0.0, 0.0], [0.0, 10.665, 0.0], [0.0, 0.0, 10.665]], "sites_fractional": [["O", 0.6578, 0.8817, 0.1175], ["La", 0.8279, 0.804, 0.7338], ["O", 0.6344, 0.0283, 0.5103], ["O", 0.9957, 0.2722, 0.5978], ["Zr", 0.6481, 0.5405, 0.6448], ["O", 0.9193, 0.6531, 0.3058], ["O", 0.0082, 0.5044, 0.5627], ["O", 0.2761, 0.6235, 0.9256], ["Zr", 0.8239, 0.2198, 0.1738], ["O", 0.5237, 0.3404, 0.3254], ["Zr", 0.4019, 0.3924, 0.6639], ["Zr", 0.1663, 0.68, 0.7827], ["O", 0.4451, 0.1895, 0.6065], ["O", 0.0869, 0.6975, 0.1343], ["Zr", 0.4692, 0.6967, 0.8883], ["Zr", 0.0544, 0.6392, 0.4453], ["O", 0.1453, 0.0184, 0.4478], ["La", 0.8789, 0.8153, 0.138], ["O", 0.0218, 0.5596, 0.8111], ["O", 0.9553, 0.3632, 0.0504], ["O", 0.7614, 0.5975, 0.7876], ["O", 0.1605, 0.3677, 0.8774], ["La", 0.6023, 0.2686, 0.882], ["O", 0.5963, 0.3516, 0.6368], ["O", 0.7812, 0.2173, 0.5254], ["Zr", 0.5929, 0.2173, 0.4789], ["Zr", 0.3505, 0.689, 0.5359], ["O", 0.7054, 0.1221, 0.2979], ["O", 0.7486, 0.8642, 0.3588], ["O", 0.9184, 0.0023, 0.6025], ["O", 0.9863, 0.1203, 0.109], ["Zr", 0.2781, 0.1484, 0.5051], ["Zr", 0.8648, 0.1666, 0.7097], ["O", 0.6005, 0.8272, 0.8333], ["Zr", 0.7597, 0.6831, 0.4142], ["O", 0.6922, 0.4275, 0.0137], ["O", 0.8271, 0.3294, 0.8049], ["Zr", 0.8483, 0.4894, 0.9148], ["O", 0.9231, 0.7495, 0.5311], ["O", 0.2584, 0.0241, 0.6596], ["O", 0.4685, 0.542, 0.5471], ["O", 0.3857, 0.8358, 0.0041], ["O", 0.6328, 0.6228, 0.2803], ["Zr", 0.1027, 0.9308, 0.6189], ["O", 0.5091, 0.5375, 0.7898], ["O", 0.9596, 0.9505, 0.3004], ["O", 0.3647, 0.7592, 0.7315], ["O", 0.2245, 0.9493, 0.1711], ["Zr", 0.3462, 0.018, 0.0201], ["O", 0.2396, 0.3141, 0.5885], ["Zr", 0.0969, 0.4019, 0.696], ["Zr", 0.39, 0.2335, 0.2305], ["O", 0.7092, 0.0798, 0.7741], ["O", 0.4615, 0.0776, 0.1481], ["O", 0.0626, 0.8392, 0.7843], ["O", 0.4602, 0.3438, 0.0887], ["O", 0.4306, 0.8419, 0.4776], ["O", 0.8348, 0.8943, 0.9338], ["La", 0.4935, 0.961, 0.6747], ["Zr", 0.9076, 0.3637, 0.449], ["O", 0.2463, 0.5325, 0.6758], ["O", 0.7771, 0.3824, 0.2564], ["Zr", 0.0192, 0.5217, 0.163], ["Zr", 0.6675, 0.9724, 0.9594], ["La", 0.2868, 0.7097, 0.1638], ["Zr", 0.0733, 0.2273, 0.9718], ["O", 0.2412, 0.6486, 0.3812], ["Zr", 0.3247, 0.4411, 0.9841], ["O", 0.165, 0.7513, 0.5831], ["O", 0.467, 0.5815, 0.0589], ["O", 0.3951, 0.3294, 0.8384], ["Zr", 0.103, 0.0664, 0.2583], ["O", 0.4339, 0.1208, 0.3865], ["Zr", 0.6055, 0.466, 0.1826], ["O", 0.6671, 0.7195, 0.5803], ["O", 0.2066, 0.469, 0.1264], ["O", 0.2229, 0.215, 0.3202], ["O", 0.2418, 0.1822, 0.0524], ["La", 0.5505, 0.9357, 0.3066], ["Zr", 0.8308, 0.0342, 0.4211], ["O", 0.036, 0.4523, 0.3368], ["O", 0.0184, 0.1383, 0.8209], ["O", 0.7684, 0.4964, 0.497], ["O", 0.4829, 0.0569, 0.8921], ["O", 0.7171, 0.1493, 0.0333], ["O", 0.9399, 0.192, 0.3401], ["O", 0.8754, 0.6048, 0.0577]]}, "structure_after_r2scan": {"lattice_angstrom": [[10.752, 0.055, 0.053], [0.055, 10.616, -0.103], [0.053, -0.103, 10.667]], "sites_fractional": [["O", 0.659, 0.8816, 0.1163], ["La", 0.8293, 0.8009, 0.733], ["O", 0.637, 0.0258, 0.5098], ["O", 0.9971, 0.2715, 0.6037], ["Zr", 0.646, 0.5432, 0.6415], ["O", 0.9198, 0.6524, 0.3025], ["O", 0.0135, 0.5017, 0.5619], ["O", 0.2742, 0.6226, 0.9251], ["Zr", 0.8241, 0.2163, 0.1754], ["O", 0.5267, 0.339, 0.3283], ["Zr", 0.4043, 0.3938, 0.6627], ["Zr", 0.1653, 0.6816, 0.7842], ["O", 0.4491, 0.1895, 0.6082], ["O", 0.0829, 0.6985, 0.1312], ["Zr", 0.4656, 0.697, 0.8888], ["Zr", 0.0529, 0.6369, 0.4445], ["O", 0.1465, 0.0203, 0.4528], ["La", 0.8805, 0.8178, 0.136], ["O", 0.0227, 0.5608, 0.8098], ["O", 0.9528, 0.3631, 0.0457], ["O", 0.7635, 0.5951, 0.7817], ["O", 0.1596, 0.3645, 0.8764], ["La", 0.6013, 0.2684, 0.8817], ["O", 0.5972, 0.3531, 0.6336], ["O", 0.7834, 0.2148, 0.5296], ["Zr", 0.5964, 0.2163, 0.479], ["Zr", 0.3471, 0.6898, 0.5351], ["O", 0.7087, 0.1207, 0.3003], ["O", 0.752, 0.8623, 0.3551], ["O", 0.9203, 0.999, 0.6012], ["O", 0.9908, 0.121, 0.1113], ["Zr", 0.2837, 0.1455, 0.5072], ["Zr", 0.8648, 0.1641, 0.7112], ["O", 0.5994, 0.8247, 0.8345], ["Zr", 0.7604, 0.6814, 0.4116], ["O", 0.6853, 0.4369, 0.007], ["O", 0.8204, 0.3248, 0.8077], ["Zr", 0.8438, 0.489, 0.9132], ["O", 0.918, 0.7426, 0.5295], ["O", 0.2644, 0.0245, 0.6618], ["O", 0.4664, 0.5431, 0.5455], ["O", 0.3852, 0.8373, 0.0058], ["O", 0.6304, 0.6251, 0.2808], ["Zr", 0.1064, 0.9367, 0.6269], ["O", 0.5109, 0.5405, 0.7853], ["O", 0.9636, 0.9498, 0.3025], ["O", 0.3622, 0.7596, 0.7315], ["O", 0.2253, 0.9538, 0.172], ["Zr", 0.3476, 0.0213, 0.0212], ["O", 0.243, 0.3122, 0.5895], ["Zr", 0.1016, 0.4025, 0.697], ["Zr", 0.3928, 0.2355, 0.2355], ["O", 0.7106, 0.0751, 0.7741], ["O", 0.4623, 0.0787, 0.1491], ["O", 0.0632, 0.8423, 0.7877], ["O", 0.4576, 0.3467, 0.0932], ["O", 0.4298, 0.8397, 0.4756], ["O", 0.8335, 0.8942, 0.9331], ["La", 0.4977, 0.9588, 0.6745], ["Zr", 0.9118, 0.3609, 0.4559], ["O", 0.2467, 0.5335, 0.6742], ["O", 0.771, 0.3832, 0.2441], ["Zr", 0.0139, 0.5223, 0.1614], ["Zr", 0.6663, 0.9714, 0.9594], ["La", 0.28, 0.7152, 0.1633], ["Zr", 0.0734, 0.225, 0.9704], ["O", 0.2382, 0.6496, 0.38], ["Zr", 0.3217, 0.4411, 0.9879], ["O", 0.1609, 0.7536, 0.5843], ["O", 0.46, 0.584, 0.0583], ["O", 0.3964, 0.336, 0.8374], ["Zr", 0.1033, 0.069, 0.2642], ["O", 0.438, 0.1201, 0.3874], ["Zr", 0.6035, 0.4674, 0.1815], ["O", 0.6662, 0.721, 0.5778], ["O", 0.1997, 0.4694, 0.1261], ["O", 0.2267, 0.2139, 0.3248], ["O", 0.2432, 0.1855, 0.0476], ["La", 0.5529, 0.9326, 0.3066], ["Zr", 0.8323, 0.0309, 0.423], ["O", 0.0288, 0.4496, 0.3341], ["O", 0.0186, 0.1329, 0.8193], ["O", 0.7711, 0.495, 0.494], ["O", 0.4852, 0.058, 0.894], ["O", 0.717, 0.1504, 0.0351], ["O", 0.9399, 0.1923, 0.3429], ["O", 0.8734, 0.6067, 0.0554]]}, "run_times": ["r²SCAN and HSE06 on the channel's crystal in our DFT code (4 atoms): 11 s on 16 vCPUs (Intel Xeon).", "melt, quench and vibrations of the glass with PET-MAD, 6 runs (87 atoms): 1,608 to 2,473 s each on 4 vCPUs (AMD EPYC).", "r²SCAN relaxation of the glass in our DFT code, 6 runs (87 atoms): 138 to 310 s each on 16 vCPUs (AMD EPYC, Intel Xeon).", "levels of the glass in our DFT code, once with HSE06 and twice with dielectric-dependent PBE0, 6 runs (87 atoms): 218 to 367 s each on 16 vCPUs (AMD EPYC, Intel Xeon).", "melt and quench of the insulator on the channel with PET-MAD, 10 runs (293 atoms): 1,177 to 1,541 s each on 16 vCPUs (AMD EPYC).", "r²SCAN relaxation of the stack in our DFT code, 10 runs (383 atoms): 497 to 1,915 s each on 16 vCPUs (Intel Xeon)."]}